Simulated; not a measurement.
{"formula": "CaSnO3", "space_group": "Pnma", "property": "point defect", "of": {"defect": "Sn on Ca's site"}, "method": {"name": "r²SCAN supercell at one k-point, searched from several starting structures in PBEsol, corrected for its size, and set against HSE06's band edges", "program": "VASP 6.6.1, with our DFT code for the band edges and the permittivity, and pydefect 0.10.1 for the correction", "known_error": "This sort of defect wasn't checked systematically, but donors' levels deeper than 0.1 eV were 0.4 eV from measured ones on average, and anion vacancies' 0.6 eV; formation energies were 0.5 eV off for Schottky and Frenkel pairs, nearly all in halides, and a like calculation of neutral oxygen vacancies was 0.8 eV off."}, "notes": ["Charges from +2 to 0 were calculated, in a supercell of 80 atoms whose images lie 11.0 Å apart. There, at one mean-value k-point, away from Γ, VASP relaxed nine defect structures with PBEsol, and then, with r²SCAN, the best at each charge that the defect held. A relaxation stops, often at its first step in the second functional, once it is predicted to gain under 4 meV more in the first or 8 meV in the second, and that gain is counted. One that runs out of steps may have up to 50 meV left. The size correction (after Kumagai and Oba) uses a static permittivity of 14 to 21 by axis.", "Places off the site weren't searched at a charge of +2, and so small an ion may lie lower at one. Only the nearest neighbours are listed, so longer bonds may be left out. HSE06 often makes so wide a gap too narrow, by a few tenths of an eV or, in the widest, by over 2 eV, so levels may lie further from one edge or both than is given, and one just inside the true gap may be missed. The edges' error also passes into the formation energies of charged states, and of those with a shallow or localised carrier.", "The remaining notes are on the crystal's structure and ground state.", "The gap in r²SCAN is typically 20 to 30% too narrow, by our tests."], "caution": "Some of these results are doubtful; see the notes after them.", "values": {"host_band_gap_eV": 4.19, "stable_charges": null, "transition_levels": [{"charges": "+2/+1", "above_valence_band_eV": null, "below_conduction_band_eV": null}, {"charges": "+1/0", "above_valence_band_eV": null, "below_conduction_band_eV": null}], "formation_energy_with_fermi_level_at_valence_band_top_eV": {"+2": -5.06, "+1": null, "0": 1.34}, "formation_energy_with_fermi_level_in_mid_gap_eV": null, "growth_for_these_energies": {"favours_the_defect": "most", "chemical_potentials_from_elements_at_0_K_eV": {"Sn": 0.0, "Ca": -4.09}, "in_equilibrium_with": ["elemental Sn", "solid SnO₂ from the Materials Project"]}, "opposite_growth": {"chemical_potentials_from_elements_at_0_K_eV": {"Sn": -3.68, "Ca": -5.52}, "in_equilibrium_with": ["O₂ gas at 1000 K and 1 bar", "solid Ca₂SnO₄ from the Materials Project"], "adds_to_formation_energy_eV": 2.24}, "unpaired_electrons": {"+2": 0, "+1": 1, "0": 0}}, "structure": {"cell": {"a": 5.684, "b": 7.894, "c": 5.513}, "sites": [["Ca", "4c", 0.0533, 0.25, 0.4859], ["Sn", "4a", 0, 0, 0], ["O", "4c", 0.4614, 0.25, 0.6036], ["O", "8d", 0.2013, 0.5543, 0.6979]], "relaxed_in": "r²SCAN", "starting_structure": "a measured one from the Crystallography Open Database"}, "ground_state": {"method": "r²SCAN", "program": "our DFT code", "energy_above_hull_meV_per_atom": 0, "magnetic_order": "none"}, "notes_on_the_results": {"notes": ["Aligned by the mean electrostatic potential, HSE06's valence-band top lies 0.80 eV below r²SCAN's, and its conduction-band bottom 0.11 eV above r²SCAN's, whose gap is 3.27 eV with the supercell's settings. These values leave out spin–orbit coupling, which hardly changes the ground state's gap. Unless it is said below, a deep level stays put while those edges move, so its depth changes by that edge's shift.", "The charges' crossing (+2/0) lies 3.20 eV above the valence-band top.", "At a charge of +2, it has 8 O at 2.11 to 2.85 Å, where Ca had 8 O at 2.32 to 2.80 Å. At a charge of 0, it has 6 O at 2.29 to 2.89 Å, where Ca had 8 O at 2.32 to 2.80 Å (of which 2 O are now 2.89 Å away). At a charge of +1 the defect has the localised electron. 38% of its orbital is on one Sn, with 35% in all on four O nearby. The Sn's 6 bonds to O, of 2.11 to 2.25 Å, lengthen by between 0.10 and 0.22 Å.", "The following capture's numbers are only for information, and aren't settled, since the energy of one of its two charges isn't. At a charge of +1 the defect can capture a hole from the valence-band top, which frees 2.84 eV. The atoms then move, by 2.2 amu^½ Å in mass-weighted distance, and give 1.29 eV to phonons, so the emission peaks at 1.56 eV. Of that relaxation, 0.38 eV is the correction for the cell's size, mostly for the ions' polarisation beyond it. The motion and its forces are only those within the cell. By the forces that set off that motion, the phonons' mean energy is 53 meV, and so the Huang–Rhys factor is 24. That makes the band 0.62 eV wide at half its height in the cold, and 0.70 eV at 300 K. The two states' parabolas cross 0.47 eV up, which is the classical barrier to capture without light. Any error in HSE06's gap passes into these energies.", "No run was made at a negative charge, since the search stops where PBEsol shows no level of the defect's own for more electrons, so such a state isn't ruled out.", "At a charge of +1 the electron is loosely trapped. In our tests such ones came out up to 1.1 eV deeper than in HSE06, so that charge's energy and levels aren't settled. That charge may be the lowest in mid-gap, so the energy there isn't settled.", "These numbers aren't settled, and are only for information. The charges that came out stable are +2, +1 and 0. With the Fermi level at the valence-band top, the formation energy came out at −2.22 eV at a charge of +1. A localised carrier's energy is from an orbital of the distorted cell without it, and moves with its band edge from r²SCAN to HSE06. Counted from the valence-band top, the runs put the level (+2/+1) at 2.84 eV and the level (+1/0) at 3.56 eV. In mid-gap the formation energy came out at −0.87 eV.", "O₂ is taken as no richer than at 1000 K and 1 bar, and all else is at 0 K. With the Fermi level less than 2.53 eV above the valence-band top its energy is below zero, so it would form until it had pushed the Fermi level back."]}, "run_times": {"this_property": ["Our DFT code, r²SCAN single point (20 atoms, 36 k-points): 11 s on 4 vCPUs (AMD EPYC).", "Our DFT code, HSE06 single point with band energies (20 atoms, 24 k-points, bands at 3 k-points): 56 s on 16 vCPUs (AMD EPYC).", "Our DFT code, r²SCAN single point with band energies (20 atoms, 90 k-points, bands at 4 k-points): 15 s on 4 vCPUs (AMD EPYC).", "Our DFT code, r²SCAN DFPT Γ-point phonons, permittivity and Born charges with their ground state (20 atoms, 36 k-points, further k-points of its own for the field's response): 36 s on 16 vCPUs (AMD EPYC).", "pydefect, finite-size charge corrections, 12 runs: 2 to 3 s each on 4 vCPUs (AMD EPYC), summing to 25 s.", "Its runs, timed or not, include those on the perfect crystal, and any on an element, but not those behind its hull of competing phases."]}}